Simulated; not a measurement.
{"formula": "Co2Al9", "space_group": "P2_1/c", "property": "dilute substitutional solute", "of": {"solute": "Pd"}, "method": {"name": "r²SCAN supercell, relaxed in a fixed cell and corrected for its strain", "program": "dft", "known_error": "In pure non-magnetic metals, plain r²SCAN missed 22 measured heats of solution by 0.13 eV on average and up to 0.5, 32 changes of volume by 0.6 Å³ and up to 3.8, with transition metals' the worst, and 18 bindings with a vacancy by 0.07 eV and up to 0.2, and all three heats at saturation were 0.3 to 0.7 eV too high; no compound was checked."}, "notes": ["One atom of Pd took the place of one of Co or Al in a supercell of 88 atoms that repeats every 11.8 Å, and the atoms were relaxed in the fixed cell. Each of six unlike sites was calculated.", "An element's sites are numbered in the order in which the structure lists them."], "structure": {"cell": {"a": 6.144, "b": 6.234, "c": 8.473, "beta": 95.11}, "sites": [["Co", "4e", 0.2636, 0.1179, 0.8335], ["Al", "2a", 0, 0, 0], ["Al", "4e", 0.0874, 0.71, 0.2296], ["Al", "4e", 0.216, 0.1141, 0.5435], ["Al", "4e", 0.3905, 0.6915, 0.4972], ["Al", "4e", 0.4068, 0.0362, 0.267]], "relaxed_in": "r²SCAN", "starting_structure": "a calculated one from the Materials Project"}, "values": {"replaces": "Co", "heat_of_solution_from_its_element_eV": -1.91, "chemical_potential_of_the_replaced_atom_for_that_heat_from_its_element_eV": -1.56, "heat_of_solution_at_saturation_eV": 0.1, "change_of_volume_Å3_per_solute_atom": 7.6}, "ground_state": {"method": "r²SCAN", "program": "dft", "energy_above_hull_meV_per_atom": 0, "magnetic_order": "none"}, "notes_on_the_results": {"notes": ["Its heat of solution on Co is −1.91 eV, counted from fcc Pd (space group Fm-3m, ferromagnetic in r²SCAN, unlike the real metal; the moments lower that metal by about 10 meV per Pd atom), so dissolving it gives off heat. That is for the growth of the host that favours the solute most, with a chemical potential, counted from the element at 0 K, of −1.56 eV for Co, in equilibrium with elemental Al. The heat would be −0.79 eV on Al3, −0.77 eV on Al4, −0.64 eV on Al1, −0.36 eV on Al2 and −0.19 eV on Al5, in the growth that favours each. So those differences needn't be site preferences. The Pd prefers the site of Co to that of Al3 by 1.19 eV where the host is grown poorest in Co, and the site of Co to that of Al3 by 0.85 eV where it is poorest in Al. At saturation the heat on Co is 0.10 eV, with chemical potentials, counted from the elements at 0 K, of −2.02 eV for Pd and −1.56 eV for Co, in equilibrium with elemental Al and solid Pd₈Al₂₁ from the Materials Project. The higher the heat at saturation, the less dissolves.", "With the Pd on Co, relaxing moves the nearest atoms: 9 Al by 0.10 Å outwards on average. The Pd ends 0.07 Å off the site, and as nearest neighbours has 9 Al at 2.47 to 2.60 Å. By the cell's stress and the host's bulk modulus, each atom of Pd would swell the crystal by 7.6 Å³, or 52% of a mean atom's volume. For the fixed cell's strain, 0.01 eV has been taken off its energy there. The Pd has next to no moment.", "On Al3 the Pd would change the volume by −0.5 Å³, and has 8 Al at 2.58 to 2.93 Å and 2 Co at 2.69 to 2.71 Å. On Al4 it would change the volume by +0.0 Å³, and has 10 Al at 2.57 to 2.89 Å and 2 Co at 2.71 to 2.76 Å. On Al1 it would change the volume by +0.7 Å³, and has 2 Co at 2.57 Å and 8 Al at 2.62 to 2.66 Å. On Al2 it would change the volume by +0.5 Å³, and has 7 Al at 2.53 to 2.81 Å and 2 Co at 2.60 to 2.68 Å.", "No site between the atoms was calculated. Each cell was relaxed again after the Pd had been pushed 0.3 Å off its place, so that no symmetry could hold it. That gained no more than 0.02 eV. A lower form may still have been missed. Zero-point motion and the entropy of vibrations are left out."]}, "run_times": {"this_property": ["Choice of a supercell: 2 s on 16 vCPUs (AMD EPYC).", "r²SCAN single point, 15 runs: from 18 s (22 atoms, 500 k-points) to 4.2 min (88 atoms, 5×5×5 k-mesh) on 16 vCPUs (AMD EPYC), summing to 29 min.", "r²SCAN relaxation in a fixed cell, 18 runs (88 atoms, 16 k-points): from 32 s to 74 s (both of those: 4 steps) on 16 vCPUs (AMD EPYC), summing to 17 min.", "Together these used 12 vCPU-hours.", "Its runs, timed or not, include those on the perfect crystal, but not any shared ones behind its elements' energies and its competing phases."]}}